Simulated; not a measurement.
{"formula": "RbBrO4", "space_group": "Pnma", "property": "elastic stiffness", "method": {"name": "r²SCAN, from the stresses under strains of about 1% with the atoms relaxed, at 0 K", "program": "dft", "known_error": "In our tests of r²SCAN on semiconductors and insulators without moments, the bulk modulus was typically 6% from the measured one (167 crystals), and the shear modulus 4%, mostly too high (57)."}, "notes": ["The constants are the independent ones, in Voigt's notation, with x along a and y in the plane of a and b.", "The first three moduli are a polycrystal's, as Hill's means of Reuss's and Voigt's bounds, and they give the sound speeds and the Debye temperature. The hydrostatic bulk modulus is a single crystal's, in the limit of zero pressure. The minimum conductivity is Cahill's estimate of what vibrations alone would carry in the same solid fully disordered, at high temperature, and isn't the crystal's.", "An elastically stable crystal can still have unstable vibrations.", "The remaining notes are on the crystal's structure and ground state.", "The gap in r²SCAN is typically 20 to 30% too narrow, by our tests."], "values": {"bulk_modulus_GPa": 17.3, "shear_modulus_GPa": 7.4, "young_modulus_GPa": 19.4, "poisson_ratio": 0.31, "elastically_stable": true, "elastic_constants_GPa": {"C11": 25.7, "C12": 18.6, "C13": 8.6, "C22": 25.7, "C23": 7.9, "C33": 34.2, "C44": 4.9, "C55": 9.7, "C66": 9.8}, "density_g_per_cm3": 3.51, "hydrostatic_bulk_modulus_GPa": 17.3, "bulk_modulus_bounds_GPa": [17.3, 17.3], "shear_modulus_bounds_GPa": [6.5, 8.2], "universal_anisotropy_index": 1.3, "bulk_over_shear_modulus": 2.34, "young_moduli_along_x_y_z_GPa": [12.0, 12.1, 31.1], "linear_compressibilities_along_x_y_z_per_TPa": [17.8, 19.8, 20.2], "longitudinal_sound_speed_km_per_s": 2.78, "transverse_sound_speed_km_per_s": 1.45, "mean_sound_speed_km_per_s": 1.62, "debye_temperature_K": 184, "minimum_lattice_thermal_conductivity_W_per_m_K": 0.46}, "measured": ["Measured: density 3.68 g/cm³ (298 K)."], "structure": {"cell": {"a": 9.371, "b": 6.01, "c": 7.705}, "sites": [["Rb", "4c", 0.1782, 0.25, 0.1606], ["Br", "4c", 0.0725, 0.25, 0.6853], ["O", "4c", 0.2061, 0.25, 0.5515], ["O", "4c", 0.4225, 0.25, 0.9187], ["O", "8d", 0.0824, 0.0308, 0.8085]], "relaxed_in": "r²SCAN", "starting_structure": "a calculated one from the Materials Cloud three-dimensional crystals database, as copied in the data set Massive Atomic Diversity"}, "ground_state": {"method": "r²SCAN", "program": "dft", "energy_above_hull_meV_per_atom": 253, "magnetic_order": "none"}, "run_times": {"this_property": ["r²SCAN relaxation in a fixed cell for the elastic constants, 7 runs (24 atoms, 54 k-points): from 6 s (2 steps) to 15 s (5 steps) on 16 vCPUs (AMD EPYC), summing to 78 s."]}}